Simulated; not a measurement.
{"formula": "K2WF6", "space_group": "P4_2/mnm", "property": "band gap", "method": {"name": "HSE06, without phonons or spin–orbit coupling", "program": "dft", "known_error": "In our one test on a magnet of a 4d or 5d metal HSE06's gap was about 2 eV wider than the measured one, and in 44 magnetic insulators of 3d metals it missed by 0.7 eV on average."}, "notes": ["The least direct gap is taken within one spin.", "Spin–orbit coupling, which is left out, may change this gap.", "An atomic sphere holds only a third to three quarters of a 4d or 5d ion's spin.", "The remaining notes are on the crystal's structure and ground state.", "The gap in r²SCAN+U may be too narrow, but a U on Mo or W can also open a gap in a crystal that is really a metal.", "The magnetic orders were compared without spin–orbit coupling, which is strong on W, and can change which is lowest.", "r²SCAN+U can choose the wrong magnetic order, or give one to a crystal that really has none."], "caution": "The crystal's structure or ground state is in some doubt; see the notes after the results.", "values": {"band_gap_eV": 2.17, "gap_type": "indirect, but nearly direct", "valence_top_at": "Γ", "conduction_bottom_at": "M", "least_direct_gap_eV": 2.19, "least_direct_gap_at": "M", "band_gap_with_spin_orbit_eV": null, "sizes_of_the_largest_moments_within_atomic_spheres_μB": {"W": 0.93}}, "structure": {"cell": {"a": 5.451, "c": 11.444}, "sites": [["K", "4e", 0, 0, 0.3364], ["W", "2a", 0, 0, 0], ["F", "4f", 0.2543, 0.2543, 0], ["F", "8j", 0.3324, 0.3324, 0.3673]], "relaxed_in": "r²SCAN+U (U = 3 eV on W)", "starting_structure": "a calculated one from the Alexandria database"}, "ground_state": {"method": "r²SCAN+U", "program": "dft", "energy_above_hull_meV_per_atom": 10, "band_gap_eV": 2.36, "band_gap_with_spin_orbit_eV": 2.29, "magnetic_order": "ferromagnetic", "kind_of_order_is_decided_in_this_method": false}, "notes_on_the_results": {"notes": ["Both edges belong to the majority spin.", "HSE06 with spin–orbit coupling isn't set up here for magnets. The change that the coupling makes in r²SCAN+U would leave a gap of 2.10 eV, but what it does to this partly filled shell there needn't hold in HSE06.", "The remaining notes are on the crystal's structure and ground state.", "The lowest calculated mixture of competing phases rests on the fitted energy of W, with which that metal's compounds are usually off by 0.1 eV for each of its atoms, and seldom by over 0.3. Alloys and other metal-rich compounds of W are left out in r²SCAN+U, and one of them might lower the mixture.", "The magnetic order is undecided, since the lowest states are too close to rank with confidence."]}, "run_times": {"this_property": ["HSE06 single point with band energies, 2 runs (18 atoms, 32 k-points, bands at 1 k-point, spin-polarised): 20 to 32 s each on 16 vCPUs (AMD EPYC).", "PBEsol+U single point, 2 runs (18 atoms, 8 k-points, spin-polarised): 3 to 4 s each on 4 vCPUs (AMD EPYC).", "PBEsol+U search for the lowest filling of the orbitals (18 atoms, 8 k-points, spin-polarised, light settings): 13 s on 4 vCPUs (AMD EPYC).", "Together these used 15 vCPU-minutes."]}}